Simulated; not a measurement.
{"material": "amorphous Ge₁₇Te₆₃Se₂₀", "nominal_atomic_percent": {"Ge": 17.0, "Se": 20.0, "Te": 63.0}, "how_its_cells_were_made": "A learned potential (a NEP) cooled 6 melts of about 100 atoms (starting temperature 1200 K) at 0.7 K/ps, under 0.3 GPa, and another, PET-MAD, annealed them. VASP, in r²SCAN+rVV10 without spin, then relaxed each glass's atoms and volume at 0 K. The melts were cooled under a load, which was chosen to bring six trial glasses near their measured densities. So fast a quench leaves more disorder than a real glass has, and the composition may really crystallise or unmix.", "cell": "Number 4 of 6. One cell's values scatter about the glass's.", "atoms_in_the_cell": {"Ge": 17, "Se": 20, "Te": 63}, "structure": {"method": "A learned potential's quench, last relaxed in r²SCAN+rVV10 by our DFT code.", "cubic_cell_side_angstrom": 15.064, "positions_angstrom": {"Ge": [[14.65, 6.24, 9.39], [1.18, 4.8, 6.55], [9.79, 14.23, 10.66], [13.08, 14.15, 9.03], [9.14, 0.05, 3.12], [3.47, 5.18, 14.61], [2.45, 8.63, 8.72], [13.2, 14.53, 12.92], [7.81, 3.61, 8.73], [5.92, 1.03, 8.48], [4.89, 6.09, 8.41], [13.61, 1.48, 6.01], [1.53, 11.39, 9.68], [13.11, 11.29, 0.96], [10.65, 11.73, 7.98], [10.46, 2.41, 0.77], [4.09, 13.6, 7.86]], "Se": [[4.04, 0.8, 7.04], [1.95, 13.63, 8.98], [0.78, 10.04, 7.81], [12.71, 11.81, 9.19], [11.21, 0.5, 9.33], [14.36, 1.31, 3.75], [14.74, 6.57, 7.05], [3.98, 7.85, 7.08], [9.32, 2.43, 2.94], [12.78, 7.61, 10.03], [12.18, 0.73, 0.82], [7.95, 1.63, 7.35], [8.91, 12.29, 9.49], [5.82, 2.97, 9.92], [7.92, 0.39, 11.2], [5.83, 13.95, 9.48], [3.61, 10.29, 10.03], [13.87, 14.25, 6.77], [1.56, 7.18, 10.38], [8.0, 14.21, 1.27]], "Te": [[4.71, 12.14, 5.78], [7.58, 10.92, 4.02], [10.28, 6.04, 2.21], [7.25, 5.76, 7.28], [8.12, 13.89, 5.26], [4.5, 11.75, 1.25], [0.28, 2.52, 7.58], [6.24, 1.07, 1.11], [14.48, 13.33, 14.93], [6.66, 8.31, 3.48], [14.62, 5.35, 12.77], [1.56, 6.86, 0.19], [8.21, 4.2, 12.99], [5.44, 6.62, 10.95], [11.24, 2.62, 5.91], [11.57, 14.16, 2.91], [9.95, 4.09, 10.11], [1.51, 5.13, 4.01], [1.97, 13.67, 4.59], [10.9, 9.28, 4.54], [3.0, 8.5, 13.46], [5.6, 6.8, 14.77], [10.55, 11.75, 1.23], [5.47, 5.2, 3.1], [10.31, 9.19, 7.37], [6.98, 12.08, 13.11], [2.01, 0.34, 13.74], [5.39, 0.97, 3.79], [12.57, 6.71, 3.75], [13.13, 2.0, 13.45], [8.99, 1.7, 13.69], [7.14, 10.2, 0.05], [12.16, 6.47, 12.28], [1.65, 10.9, 13.75], [2.42, 9.86, 4.65], [14.95, 10.76, 11.64], [6.36, 3.4, 4.99], [10.22, 10.4, 11.94], [11.21, 4.72, 7.67], [5.17, 13.89, 14.04], [4.04, 1.79, 12.4], [13.2, 9.08, 14.64], [13.73, 11.04, 3.54], [6.67, 9.01, 10.42], [0.85, 2.42, 0.05], [9.31, 8.21, 10.44], [1.82, 1.35, 4.12], [2.94, 4.27, 12.15], [0.07, 8.68, 3.61], [7.23, 4.76, 0.75], [10.81, 13.48, 6.0], [9.11, 7.12, 4.67], [10.35, 9.29, 14.55], [14.19, 4.74, 2.3], [3.92, 9.19, 2.45], [2.06, 12.89, 1.95], [3.4, 3.22, 1.24], [14.43, 3.84, 10.4], [3.27, 4.11, 8.03], [10.83, 13.46, 12.94], [14.81, 14.79, 10.85], [11.93, 4.58, 0.25], [7.0, 10.77, 6.7]]}}, "density": {"method": "The volume that VASP's r²SCAN+rVV10 gave after the learned potential's quench.", "known_error": "It was about 4% under the measured density in 32 chalcogenide glasses and films.", "g_per_cm3": 5.27}, "thermal_conductivity": {"method": "Calculated by the harmonic theory of Allen and Feldman, in r²SCAN+rVV10 without spin, by our plane-wave PAW DFT code. That relaxed the cell's atoms again at its volume, to 0.003 eV/Å, and found its force constants by perturbation theory, at 300 eV and Γ. They were interpolated to 4×4×4 wavevectors. The long-ranged forces of the Born charges are left out in this cell, where the filled and empty levels at that k-point, which may be a defect's, lie within 0.5 eV, and the levels there are smeared by 0.05 eV. A mode's diffusivity sums its couplings to the others by the heat flux, and we gave that sum's delta function a Gaussian's standard deviation of 0.28 meV, which is four spacings of the lower half of the modes. The modes have Bose–Einstein statistics, and the structure is frozen at every temperature. Anharmonicity, the long free paths of sound waves, any electrons' heat and a film's interfaces are left out.", "known_error": "It usually reads low, and it failed its check on changes. For about 35 chalcogenide glasses and films at room temperature, it gave a median of about 0.75 of the measured value, and 0.6 to 1.15 for eight in ten. Most bulk selenides read about 0.7, as did Ge₂Sb₂Te₅, the best-measured film, while one laboratory's films and two Te-rich glasses mostly read high. It followed the changes among bulk Ge–Ga–Se glasses, but among like tellurides it did worse than assuming none. Other temperatures are unchecked, and many such glasses soften or crystallise below 600 K.", "at_300_k_w_per_m_k": 0.133, "along_x_y_and_z_at_300_k_w_per_m_k": [0.142, 0.123, 0.132], "by_temperature_w_per_m_k": {"100 K": 0.126, "150 K": 0.13, "200 K": 0.131, "250 K": 0.132, "300 K": 0.133, "400 K": 0.133, "500 K": 0.133, "600 K": 0.133}}, "run_times": ["r²SCAN+rVV10 relaxation, perturbation theory and Allen–Feldman sums in our DFT code (100 atoms): 2,999 s on 16 vCPUs (AMD EPYC)."]}